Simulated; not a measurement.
{"step": "SiH4* → SiH3* + H*", "covered_by": "F*, 9 in the cell, or 5.7 a nm²", "face": "IrSi(011)", "about": "Part of a network of reactions for the thermal atomic layer deposition of IrSi on itself. The slab was cut from the crystal at rev-vdW-DF2's lattice (a = 5.556, b = 3.295, c = 6.265 Å), and is 7.4 Å thick, with its lowest 50% of atoms held and Si outermost. In rev-vdW-DF2 it had the lowest surface energy, by only 1 to 3%, of 38 endings of 9 low-index faces that aren't polar, each in its smallest cell, at chemical potentials midway between those of the film's equilibria with its two neighbouring solids. In rev-vdW-DF2's tests of this slab with Cl, CO and an adatom, a finer k-mesh than the energies' moved an energy of adsorption by up to 0.03 eV (1.6%), and more held layers by 0.07 eV (4.1%), where the percentages are of those energies' mean size.", "method": "Plane-wave PAW DFT in our DFT code. rev-vdW-DF2 made the structures and vibrations, from starts that learned potentials proposed, and r²SCAN+rVV10, optB88-vdW and RPBE are single points on those structures. optB88-vdW is close kin to rev-vdW-DF2, so their agreement shows little. RPBE has no dispersion, so it binds large fragments too weakly, to the slab and to each other. A star marks what is adsorbed. Energies are electronic, with no zero-point energy unless they say so. PET-MAD ran with D3 dispersion. The slab is Ir48Si48, with its lowest 48 atoms held, in a cell of 1.57 nm² by 22.5 Å, with a dipole correction. Its k-mesh is 2×2 shifted for structures and 2×2 shifted for energies, which are extrapolated from a Gaussian smearing of 0.2 eV. Each energy had a search for lower electronic states. rev-vdW-DF2's also tested for a magnet, and the other methods have spin only where it found one. In a bond or a structure the slab's atoms are marked (s) and the layer's (l), and z is from the slab's highest atom under the layer alone. Atoms count as bonded within 1.22 times the sum of their covalent radii plus 0.1 Å, and hollows of different stacking aren't told apart. Wavenumbers are with the slab held still, so by the reduced mass the stretch of a bond to one of its atoms is too low, by up to about half where that atom is much the lighter. The layer is held still too, so the stretch of a heavy atom's bond to one of its light atoms can be several times too low. The layer's copies are spectators, and whatever the equation names is added to them. Every structure has that same count, which stay whole on the slab but are arranged anew, and its energy is taken against the layer alone, as its own search arranged it, which needn't be the lowest way. What is added can squeeze the spectators into the rest of a small cell, which can cost more than on a wide face at this coverage. Only a metal atom that is added, bare or in a complex, may bond to spectators, and not if one of its ligands is their like. Any other bond to one counts as another species, and so as another step. Whether such a layer would form, or last at a process's temperature, isn't tested here. Each reactant and product is at its lowest found, in a cell of its own with the whole layer. But SiH4* was sought by landing the free molecule, so a lower form may lie behind a barrier. A path may pass through such a form, and the values still count from the given one.", "the_layer_alone_in_rev-vdW-DF2": {"copies_by_their_bonds": {"F to 1 Si": 9}, "it_rebuilds_the_face": "It moves atoms of the slab by up to about 1.0 Å."}, "search": "The learned potential PET-MAD began 18 scans and 40 guesses with the bonds half made, tried tops in 64 further arrangements of the spectators, and refined the lowest. DFT tried 3 of its lowest paths, and a lower one may exist. Moves between sites, of the spectators too, are taken to be faster than the step.", "known_errors": ["Against 15 barriers of small molecules on Ru, Rh, Ir and NiAl, derived from measurements (three are those of functionals that match molecular beams, one of them RPBE), the mean absolute error was 0.41 eV (46% of the mean size) in rev-vdW-DF2, 0.50 (55%) in r²SCAN+rVV10, 0.35 (39%) in optB88-vdW and 0.16 (18%) in RPBE. On average rev-vdW-DF2 put the 7 from the gas 0.56 eV (77%) too low, the 5 splittings on the surface 0.29 eV (31%) too low and the 3 recombinations 0.28 eV (22%) too high. In rev-vdW-DF2, 29 differences between them of over 0.2 eV (0.87 on average) were 58% off, and 86% had the right sign. So rev-vdW-DF2 missed our pass mark (0.2 eV and 25%, with differences under 50% off and 85% right in sign). RPBE met it. Trends between faces are barely tested. No measured case had a halogen, a precursor or a large ligand, or was on Mo or a silicide.", "That check is of clean faces. Among spectators only two values were checked, water's binding among O on Ru and CO's barrier to burning among O on Rh (with 0.44 of a layer, against the measured 0.5), and the mean absolute error was 0.18 eV (20% of the mean size) in rev-vdW-DF2, 0.33 (37%) in r²SCAN+rVV10, 0.18 (21%) in optB88-vdW and 0.27 (30%) in RPBE. These are too few for a pass.", "A lower arrangement may exist. A fragment that is no step's reactant has seldom had such a start.", "Of 161 random states and tops on covered faces, a search twice as long from another seed found one lower by over 0.1 eV for 29 (18%), by 1.12 eV at most, and only a higher one for 25. It found one for 1 of the 2 that had none.", "In 14 random cases with no spin in the narrower cells, VASP's r²SCAN+rVV10 gave the saddles' heights over their two ends within 0.008 eV of this program's on average (1.0% of their mean size), and 0.04 eV at worst."], "outcome": "The top is a saddle that was converged on DFT's forces, with a negative curvature along its mode. DFT relaxations from its two sides gave the structures before and after it. Those could stop at 0.05 eV/Å, so either may be a shelf and no true minimum.", "top_above_the_free_molecule_eV": {"covered": {"rev-vdW-DF2": -1.25, "r²SCAN+rVV10": -1.54, "optB88-vdW": -1.08, "RPBE": -0.47, "range": "1.07 eV, 99% of their mean size (0.46 eV without RPBE)", "signs": "agree"}}, "top_above_the_products_eV": {"covered": {"rev-vdW-DF2": 1.0, "r²SCAN+rVV10": 1.16, "optB88-vdW": 0.96, "RPBE": 0.91, "range": "0.25 eV, 25% of their mean size (0.20 eV without RPBE)"}}, "entrance": "PET-MAD pressed the molecule through the layer onto the slab and lifted it off in several ways, and DFT relaxed only the highest point of the lowest one or two, with the height of its centre held and springs that keep its bonds from stretching far, which can raise it. A point whose layer then moved by over 0.8 Å is passed over, so the easiest way in may be lower. It lay 4.2 Å from the slab, and at -0.12 eV against the free molecule in rev-vdW-DF2. So no clear barrier over the gas was seen, but the potential may hide one further in. The layer moved by up to 0.3 Å in that relaxation, so a point further in may lie higher.", "rates": {"about": "By transition-state theory, at kT/h over the highest in free energy of the top and the two sides, with no tunnelling, diffusion or count of equivalent paths. Where two fragments meet, a constant is per site, and is to be multiplied by both coverages. The adsorbate's atoms vibrate harmonically on a rigid slab, with imaginary modes and those under 50 cm⁻¹ raised to that, which understates the entropy of what is loosely bound. They leave out the layer's own vibrations and the entropy of its arrangements. The reactants apart have no energy here, so no rise to them is counted.", "°C": [200, 300, 400], "backward": {"rev-vdW-DF2_zero_point_change_to_the_top_eV": -0.02, "rev-vdW-DF2_prefactor_over_the_top_at_300_°C_per_s": "4.4e+12", "log10_rate_constant_per_s": {"rev-vdW-DF2": [2.1, 4.0, 5.3], "r²SCAN+rVV10": [0.5, 2.6, 4.1], "optB88-vdW": [2.6, 4.4, 5.6], "RPBE": [3.2, 4.9, 6.0], "range": [2.7, 2.3, 1.9], "range_without_RPBE": [2.1, 1.8, 1.5]}}}, "in_rev-vdW-DF2": {"apart": {"H*": "H to 1 Ir", "SiH3*": "Si to 2 Ir; H to 1 Ir"}, "along_the_path": {"before": {"eV_against_the_top_on_the_structures_mesh": -0.01, "parting_Si1–H5_Å": 1.79, "bonded": "Si to 2 Ir; H to 1 Ir (×2)"}, "top": {"eV_against_the_top_on_the_structures_mesh": 0.0, "parting_Si1–H5_Å": 1.94, "bonded": "Si to 2 Ir; H to 1 Ir (×2)"}, "after": {"eV_against_the_top_on_the_structures_mesh": -0.82, "parting_Si1–H5_Å": 3.29, "bonded": "Si to 2 Ir; H to 1 Ir (×2)"}}, "at_the_top": {"bonds_to_the_slab_Å": {"Si1–Ir(s)": [2.39, 2.45], "H2–Ir(s)": [1.62], "H5–Ir(s)": [1.67]}, "own_bonds_Å": {"Si1–H2": 1.85, "Si1–H3": 1.49, "Si1–H4": 1.48}, "bader_charge_e": 0.72, "bader_charges_e": {"Si1": 2.22, "H2": -0.15, "H3": -0.6, "H4": -0.61, "H5": -0.14}, "work_function_eV": {"the_layer_alone": 6.8, "with_it": 6.45}, "wavenumbers_cm-1": "38 203 296 335 473 492 530 698 750 878 950 1853 2004 2177 2200", "to_the_nearest_spectators_Å": ["H5–F(l) 2.45", "H2–F(l) 2.49", "Si1–F(l) 3.09"], "structure_Å": "Si1 0.00 0.00 0.83; H2 -1.59 0.86 0.44; H3 -0.77 -0.64 1.93; H4 0.85 1.08 1.39; H5 0.39 -1.86 0.45; Ir(s) -1.25 0.74 -1.14; Ir(s) 0.87 -1.24 -1.02; F(l) 1.90 -3.65 1.18; F(l) -2.07 3.19 1.17; F(l) 3.07 0.02 1.18"}}, "notes": ["In rev-vdW-DF2 the minimum just before the top lies 0.94 eV below the lowest state that the reactant's own search found, so no energy or rate is taken from that state.", "On the clean face's lowest proposed path DFT found no saddle, as it only falls towards the products, so there is no top to compare."], "doubts": ["Some of these results are doubtful; see the notes after them."], "notes_on_the_results": {"doubts": ["H*, with the layer, moves an atom of the slab by about 1.06 Å, so it doesn't simply lie on the face as that was cut.", "In rev-vdW-DF2 2 of 3 starts of H* didn't stay as they were. The lowest of those moved an atom of the surface by 1.8 Å, 0.17 eV below the given state, which may be short-lived.", "SiH3*, with the layer, moves an atom of the slab by about 1.79 Å, so it doesn't simply lie on the face as that was cut.", "In rev-vdW-DF2 3 of 4 starts of SiH3* didn't stay as they were. The lowest of those moved an atom of the surface by 1.9 Å, 0.02 eV below the given state, which may be short-lived.", "On a rigid slab the saddle has no imaginary mode, so its lowest one is left out of the rates.", "The top, with the layer, moves an atom of the slab by about 1.79 Å, so it doesn't simply lie on the face as that was cut."]}, "run_times": ["a search for a fragment's layers with the learned potential PET-MAD (120 atoms): 2,787 s on 16 vCPUs (AMD EPYC).", "anneals by molecular dynamics, and relaxations with a learned potential, and not DFT (105 atoms): 103 s on one shared H100.", "relaxations with a learned potential, and not DFT (105 atoms): 2 s on one shared H100.", "rev-vdW-DF2 relaxation of a slab in our DFT code, 5 runs (105 atoms): 70 to 225 s each on 16 vCPUs (AMD EPYC).", "rev-vdW-DF2 single point on a slab in our DFT code, with a search for lower electronic states, 5 runs (105 to 110 atoms): 42 to 375 s each on 16 vCPUs (AMD EPYC, Intel Xeon).", "a search for a fragment's poses with the learned potential PET-MAD (101 atoms): 160 s on 16 vCPUs (AMD EPYC).", "a search for a step's saddles with the learned potential PET-MAD, 2 runs (101 to 110 atoms): 1,244 to 1,366 s each on 16 vCPUs (AMD EPYC, Intel Xeon).", "a search for a fragment's poses among spectators with the learned potential PET-MAD (110 atoms): 1,289 s on 16 vCPUs (Intel Xeon).", "rev-vdW-DF2 search for a saddle and its ends in our DFT code, with the learned potential PET-MAD choosing the steps (110 atoms): 712 s on 16 vCPUs (AMD EPYC).", "r²SCAN+rVV10 single point on a slab in our DFT code, with a search for lower electronic states, 3 runs (105 to 110 atoms): 164 to 220 s each on 16 vCPUs (AMD EPYC, Intel Xeon).", "optB88-vdW single point on a slab in our DFT code, with a search for lower electronic states, 3 runs (105 to 110 atoms): 30 to 73 s each on 16 vCPUs (AMD EPYC, Intel Xeon).", "RPBE single point on a slab in our DFT code, with a search for lower electronic states, 3 runs (105 to 110 atoms): 39 to 73 s each on 16 vCPUs (AMD EPYC, Intel Xeon).", "rev-vdW-DF2 force constants of an adsorbate by finite differences in our DFT code (110 atoms): 477 s on 16 vCPUs (AMD EPYC)."]}